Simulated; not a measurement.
{"formula": "Ca4Pt", "space_group": "I4_1/amd", "property": "orbital make-up of the electronic states", "method": {"name": "r²SCAN, with Löwdin's projections of the states", "program": "our DFT code", "known_error": "In our tests on 61 crystals, our DFT code and VASP agreed within 0.05 eV on a centre and 1 point on a share nine times in ten, but another choice of orbitals often changes a share by 10 to 60% of itself, and typically moves a centre by 0.1 eV, or by 0.3 for an early metal's d and 0.7 for a metal's p."}, "notes": ["Our DFT code projects the states on free atoms' orbitals, made orthogonal by Löwdin's method, and our own script averages over energy, so counts and shares are approximate.", "A shell's centre is the mean energy of the middle 80% of its filled states, over all its element's atoms, and its marks are the means around their 10% and 90% points. Its count includes its share of the bonds, so a formally empty shell has one too.", "Energies are from the Fermi level, and states are counted down to −12 eV. A shell may have gaps between its marks, so its centre is a mean and needn't be a level. Weight in a distant band can pull a mark far out, and the centre too.", "Densities of states are of both spins, and are converged to about 5%, except beside narrow peaks and in dips. Those at the Fermi level are averaged over about 0.1 eV, so beside a steep edge they take in its tail.", "The empty d shell of Ca is projected on for the shares, and not for the counts.", "The d shell of Ca is wide enough to take in part of the neighbours' states, so its weight at the Fermi level can be too high.", "These states are calculated without spin–orbit coupling, which would split Pt 5d."], "caution": "Some of these results are doubtful; see the notes after them.", "values": {"filled_shells": {"Pt 5d": {"electrons_per_atom": 9.6, "centre_eV": -3.31, "lower_mark_eV": -3.5, "upper_mark_eV": -3.1}}, "states_at_the_fermi_level_per_eV_per_atom": 0.59, "mean_states_per_eV_per_atom_in_ranges_from_the_fermi_level": {"−1.5 to 0 eV": 0.53, "−0.3 to 0 eV": 0.6, "0 to 0.3 eV": 0.79, "0 to 1.5 eV": 1.06}, "shares_at_the_fermi_level_percent": {"Ca 3d": 58, "Pt 5d": 2, "the rest": 40}, "states_at_the_fermi_level_per_eV_per_atom_of_its_element": {"Ca 3d": 0.43, "Pt 5d": 0.069}}, "structure": {"origin_choice": 2, "cell": {"a": 9.166, "c": 8.232}, "sites": [["Ca", "16h", 0, 0.0528, 0.198], ["Pt", "4a", 0, 0.75, 0.125]], "relaxed_in": "r²SCAN", "starting_structure": "a calculated one, made by putting other elements into a structure from the Materials Project or the Crystallography Open Database and relaxing it with the learned potential PET-OMat"}, "ground_state": {"method": "r²SCAN", "program": "our DFT code", "energy_above_hull_meV_per_atom": 11, "magnetic_order": "none"}, "notes_on_the_results": {"notes": ["Within 1.5 eV of the Fermi level the density of states, per eV and atom and averaged over about 0.1 eV, is highest (1.43) at +0.75 eV. Within 1.5 eV of the Fermi level it is lowest (0.32) at the lower end of that range.", "The rest of the states lies in shells that aren't named, such as most elements' outer s, or in no orbital, as between the atoms. At the Fermi level it is so large that the named shells are a poor description. Most metals' empty p shells aren't projected on, so their neighbours' counts and shares take in part of that weight."]}, "run_times": {"this_property": ["Our DFT code, r²SCAN single point with density of states, 2 runs (10 atoms, 6×6×6 k-mesh, 11×11×11 k-mesh for the density of states): 20 to 21 s each on 16 vCPUs (AMD EPYC).", "Of these, the runs added for the analysis of the shells (methods run: r²SCAN) used 5.6 vCPU-minutes.", "Of these, the runs added for the analysis of the Fermi level (methods run: r²SCAN) used 5.3 vCPU-minutes.", "A calculation may also rest on runs that weren't added for it."]}}